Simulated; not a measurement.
{"formula": "CaBi2O(BO3)2", "space_group": "Pnma", "property": "refractive index and optical absorption", "method": {"name": "r²SCAN+rVV10 by independent particles, moved to HSE06's gap, without excitons, local fields, phonons or spin–orbit coupling", "program": "dft", "known_error": "In our tests on 54 crystals with direct gaps over 1.2 eV, it missed the refractive index measured below the gap by 3% on average, while Abbe numbers were about a quarter too high, and absorption near the edge was often only half the measured."}, "notes": ["Local fields would lower the index and the absorption most for light polarised perpendicular to its layers. In our tests on four layered semiconductors, that index less the one within the layers was 0.2 to 0.6 too high, so a large birefringence may be half the real one, and a small one many times too small or of the wrong sign. If p, d or f levels of Bi form a band edge, spin–orbit coupling mixes them, which can shrink the spread between polarisations.", "The onsets share the error of HSE06's gap. In our tests on 56 compounds of Tl, Pb or Bi, HSE06 without spin–orbit coupling missed the measured gap by 0.5 eV on average, and was usually too wide.", "The remaining notes are on the crystal's structure and ground state.", "Without spin–orbit coupling, a wide gap in r²SCAN+rVV10 of an oxide of Bi is typically within about 10% of the measured edge of absorption.", "With spin–orbit coupling a gap in r²SCAN+rVV10 is usually too narrow, so it needn't be nearer the real one than the gap without."], "caution": "Some of these results are doubtful; see the notes after them.", "values": {"refractive_index_at_long_wavelengths": 2.07, "electronic_permittivity": 4.27, "refractive_index_at_589_nm": 2.12, "refractive_index_at_589_nm_by_polarisation": {"along a": 2.18, "along b": 2.06, "along c": 2.12}, "birefringence_at_long_wavelengths": 0.111, "birefringence_at_589_nm": 0.125, "abbe_number": 26, "onset_of_direct_absorption_at_1_per_μm_eV": 4.43, "onset_above_band_gap_eV": 0.04, "onset_of_direct_absorption_at_10_per_μm_eV": 4.98, "direct_absorption_at_589_nm_per_μm": 0, "efficiency_of_an_ideal_solar_cell_0.5_μm_thick_by_direct_absorption_percent": 0.0}, "structure": {"cell": {"a": 8.856, "b": 12.453, "c": 5.443}, "sites": [["Ca", "4c", 0.168, 0.25, 0.0462], ["Bi", "8d", 0.1711, 0.589, 0.0611], ["B", "8d", 0.017, 0.1191, 0.5106], ["O", "4c", 0.366, 0.25, 0.4682], ["O", "8d", 0.0933, 0.1094, 0.2952], ["O", "8d", 0.1028, 0.1212, 0.7259], ["O", "8d", 0.1366, 0.6219, 0.4636]], "relaxed_in": "r²SCAN+rVV10", "starting_structure": "a calculated one from the Materials Project"}, "ground_state": {"method": "r²SCAN+rVV10", "program": "dft", "energy_above_hull_meV_per_atom": 0, "magnetic_order": "none"}, "notes_on_the_results": {"notes": ["Every transition is moved up by 0.65 eV, which makes the least direct gap 4.38 eV, as in HSE06. That is also its band gap.", "The transition across r²SCAN+rVV10's least direct gap, at Γ, is allowed: its Kane energy 2|p|²/m is 2.41 eV, as a mean over polarisations (7.2 along a, 0.00 along b and 0.00 along c).", "Some polarisation reaches 1 per μm at 4.39 eV, and at 4.88 eV all of them do, a spread of 0.49 eV. By axis, it is first reached at 4.39 eV along a, 4.80 eV along b and 4.88 eV along c.", "Up to 11 eV, the mean ε₂, smoothed by 0.1 eV, has a peak of 5.8 at 6.3 eV.", "Spin–orbit coupling, which is left out, narrows the least direct gap by 0.54 eV, and may move the onsets by as much.", "The remaining notes are on the crystal's structure and ground state.", "The ground state's band edges weren't searched for again with spin–orbit coupling, so its gap with that may be too wide."]}, "run_times": {"this_property": ["HSE06 single point with band energies (48 atoms, 18 k-points, bands at 6 k-points): 67 s on 32 vCPUs (AMD EPYC).", "r²SCAN+rVV10 single point with independent-particle optics (48 atoms, 36 k-points, 18-point k-mesh for the optics, 329 bands, k·p interpolation between the k-points): 77 s on 16 vCPUs (AMD EPYC).", "r²SCAN+rVV10 single point with independent-particle optics (48 atoms, 36 k-points, 1 k-point for the optics, 99 empty bands): 31 s on 16 vCPUs (AMD EPYC).", "Together these used 65 vCPU-minutes."]}}